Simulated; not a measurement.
{"formula": "SbAsSe3", "space_group": "Pnma", "property": "relaxed structure and formation energy", "method": {"name": "r²SCAN+rVV10", "program": "dft", "known_error": "On layered crystals in our tests, it missed measured formation enthalpies by 0.08 eV per atom and volumes by 1.9% on average. Its competing phases and elements may have used any of our builds. Put on one zero, their energies agreed within 0.13 meV per atom in nine of ten, but about one magnetic run in fifty ended in another state."}, "notes": ["The values with spin–orbit coupling rest on a further run, with no atom moved. All the others leave it out.", "The hull is built from a list of measured and predicted phases of these elements, in the same method. Most of those were relaxed by a learned potential and then loosely by DFT, which in a few left the potential's cell as it was.", "A label such as Se1 counts that element's sites, in the structure's order.", "The formation energy is relative to rhombohedral Sb, grey As and trigonal Se.", "Our list of phases has no other structure of this formula, so none was compared.", "Without spin–orbit coupling, a narrow gap in r²SCAN+rVV10 of a compound of Sb, Te, Hg or Tl can be too wide as well as too narrow."], "caution": "Some of these results are doubtful; see the notes after them.", "values": {"formation_energy_eV_per_atom": -0.199, "energy_above_hull_meV_per_atom": 14, "cohesive_energy_eV_per_atom": 2.99, "band_gap_eV": 0.66, "gap_is_direct": false, "least_direct_gap_eV": 0.71, "density_g_per_cm3": 5.58, "volume_Å3_per_atom": 25.82, "magnetic_order": "none", "formation_energy_with_spin_orbit_eV_per_atom": -0.194, "band_gap_with_spin_orbit_eV": 0.63, "least_direct_gap_with_spin_orbit_eV": 0.68, "dimensions_of_bonding": 2, "is_polar": false, "nearest_neighbours_Å": {"As–Se": 2.57, "Sb–Se": 2.62}, "neighbours": {"Sb": "6 Se (3 at 2.62 to 2.74 and 3 at 3.09 to 3.39 Å)", "As": "6 Se at 2.57 to 2.88 Å [AsSe₆ octahedron, uneven bonds, angles 84 to 98°]", "Se1": "3 Sb (1 at 2.62 and 2 at 3.09 Å) and 2 As at 2.88 Å", "Se2": "1 As at 2.60 Å and 2 Sb at 2.74 Å", "Se3": "3 As (2 at 2.57 and 1 at 2.80 Å) and 1 Sb at 3.39 Å"}, "shortest_distances_of_other_pairs_Å": {"Sb–Sb": 3.87}, "lowest_mixture_of_other_formulas": [{"formula": "As2Se3", "space_group": "P2_1/c", "share_of_atoms": 0.5, "formation_energy_eV_per_atom": -0.137, "structure_is_from": "the Materials Project"}, {"formula": "Sb2Se3", "space_group": "Pnma", "share_of_atoms": 0.5, "formation_energy_eV_per_atom": -0.289, "structure_is_from": "the Materials Project"}], "energy_above_that_mixture_meV_per_atom": 14}, "structure": {"cell": {"a": 9.62, "b": 3.872, "c": 13.866}, "sites": [["Sb", "4c", 0.0293, 0.25, 0.1361], ["As", "4c", 0.1468, 0.25, 0.555], ["Se", "4c", 0.1656, 0.25, 0.9725], ["Se", "4c", 0.2991, 0.25, 0.7099], ["Se", "4c", 0.5023, 0.25, 0.1199]], "relaxed_in": "r²SCAN+rVV10", "before_relaxation": {"source": "a calculated one from the Alexandria database", "space_group": "Pnma", "cell": {"a": 9.884, "b": 3.919, "c": 14.101}, "sites": [["Sb", "4c", 0.0334, 0.25, 0.1329], ["As", "4c", 0.1481, 0.25, 0.5508], ["Se", "4c", 0.1658, 0.25, 0.9704], ["Se", "4c", 0.2996, 0.25, 0.7055], ["Se", "4c", 0.497, 0.25, 0.1182]]}}, "notes_on_the_results": {"notes": ["DFT reaches this structure both by itself and after a learned potential has taken the relaxation's first steps. No distortion of lower symmetry was looked for, except any that an order of spins or orbitals brings, so the crystal may be unstable against one.", "With a gap as narrow as this crystal's, r²SCAN+rVV10 can put the wrong valley lowest, as it does in Ge.", "Through its 6 Se, Sb shares edges with 4 Sb and 3 As, and corners with 5 As. Through its 6 Se, As shares edges with 3 Sb and 4 As, and corners with 5 Sb.", "The strongest bonds, judged by their lengths, form layers, and the shortest contact between those is Sb–Se at 3.39 Å.", "No moments survive from a start with parallel spins.", "The band gap is indirect, from a point near k = (0.29, 0, 0) to a point near k = (0.45, 0, 0). At their nearest, the two edges' k-points lie 0.11 Å⁻¹ apart. The least direct gap lies at a point near k = (0.42, 0, 0). Here k is in the reciprocal axes of the conventional cell."]}, "run_times": {"relaxation_and_ground_state": ["The learned potential PET-MAD, first guess at the structure, which DFT may not use (20 atoms): 9 s on 4 vCPUs (Intel Xeon).", "r²SCAN+rVV10 single point (20 atoms, 20 k-points, spin-polarised): 11 s on 16 vCPUs (Intel Xeon).", "r²SCAN+rVV10 single point, 2 runs (20 atoms): 24 s (32 k-points) and 30 s (20 k-points, spin-polarised) on 4 vCPUs (Intel Xeon 6975P-C).", "r²SCAN+rVV10 relaxation, 3 runs (20 atoms): from 29 s (20 k-points, 7 steps) to 2.4 min (40 k-points, 14 steps) on 4 vCPUs, summing to 3.9 min.", "r²SCAN+rVV10 relaxation (20 atoms, 48 k-points, 12 steps): 82 s on 16 vCPUs (AMD EPYC).", "r²SCAN+rVV10 relaxation (20 atoms, 72 k-points, 5 steps): 4 s on one H100 GPU.", "r²SCAN+rVV10 single point with band energies (20 atoms, 48 k-points, bands at 75 k-points): 3 s on one H100 GPU.", "r²SCAN+rVV10 single point with band energies, 4 runs (20 atoms, 48 k-points): from 20 s (bands at 12 k-points) to 85 s (bands at 27 k-points) on 4 vCPUs, summing to 2.8 min.", "r²SCAN+rVV10+SOC single point with band energies (20 atoms, 32 k-points, bands at 15 k-points): 2.0 min on 4 vCPUs (Intel Xeon 6975P-C).", "Together these used 64 vCPU-minutes and 7 s of an H100."]}}